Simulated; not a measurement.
{"material": "amorphous SiO₂/largely crystalline HfO₂ with an oxide layer of 50% In and 50% Th", "family": "dipole layers between amorphous silica and largely crystalline hafnia", "design": {"dopant": "Th", "codopant": "In", "share": 50}, "added_cations_1e14_per_cm2": {"In": 3.63, "Th": 3.63}, "method": "Learned potentials made this structure. NEP89 quenched the two films, and PET-MAD relaxed them, and then, with every mass set to 25 u, melted the middle of the stack at 5000 K, held it at 3200 K for 4.5 ps, cooled it to 1400 K in 9 ps and then to 100 K, and relaxed it. r²SCAN at 500 eV (PAW, Γ point, dipole correction) then relaxed it for up to 12 steps, towards 0.12 eV/Å. Atoms tagged 0 stayed where the potentials put them, and those tagged 2 moved as one body. The undoped stacks' and crystalline oxides' values were calculated beforehand in the DFT code, with the same PAW files. A threshold shift is the vacuum step of a blank, which is the same stack with a layer of HfO₂, less this stack's.", "check_against_measurements": "This method missed its check: for six elements, differences between mean shifts were 0.32 V off, where 0.25 was allowed and predicting no change gives 0.44. That supports a large change's direction, and not its size. The other quantities are unchecked. No measured shift was compared for In. No measured shift was compared for Th.", "limits": "There is no silicon channel, gate metal or fixed charge, and the layer was put at the interface by hand. The potentials have no explicit long-range electrostatics. PET-MAD's energies favour large dipoles more than r²SCAN's do, so it probably exaggerates differences between layers. The slab's free faces can set its gap. The melt's height is fixed by an assumed volume for each oxide, which the added thickness mostly repeats.", "note": "This is one small glass. Its step scatters from glass to glass by 0.6 to 1.2 V, depending on the layer, so only the mean of many is a prediction. A state's shares are as the DFT code divides it among the atoms, and another division would give other shares.", "zero_of_the_shifts": "The blank only adds HfO₂ to HfO₂, which should shift nothing, yet its vacuum step lies 0.26 ± 0.05 V from that of the stack with no layer, for an unknown cause. So the zero of these shifts is unsure by about that much, and those from the blank were mostly more negative than the measured ones. This layer's mean shift is negative from the blank and positive from the stack with no layer, so the calculation doesn't show which way it moves a threshold.", "threshold_shift_of_all_cells_V": {"mean": -0.2, "standard_error": 0.065, "cells": 126, "mean_from_the_stack_with_no_layer": 0.063}, "r2SCAN": {"vacuum_step_hafnia_less_silica_eV": -1.17, "slab_gap_eV": 3.413, "highest_filled_state_shares": {"Si": 0.0, "O": 0.94, "Hf": 0.03, "In": 0.01, "Th": 0.03}, "lowest_empty_state_shares": {"Si": 0.04, "O": 0.57, "Hf": 0.04, "In": 0.31, "Th": 0.04}, "threshold_shift_V": -0.625, "largest_force_left_eV_per_angstrom": 0.117, "dopants": {"In": {"effective_coordination_number": 4.78, "oxygen_bond_angstrom": 2.116, "share_of_its_oxygens_on_Si": 0.4, "share_of_its_oxygens_on_Hf": 0.47}, "Th": {"effective_coordination_number": 5.5, "oxygen_bond_angstrom": 2.334, "share_of_its_oxygens_on_Si": 0.26, "share_of_its_oxygens_on_Hf": 0.68}}, "Si_O_Si_bridges": 43, "oxygens_on_one_Si": 10, "O_O_bonds": 0}, "structure_from_the_learned_potentials": {"cell_angstrom": [10.5, 10.5, 29.0], "elements": "Si O O Si O O Si O O O O O O O O O O O Si Si O Si O O O O Si Si O O Si O O Si Si O Si O Si Si O O O O Si Si O O O O O O O Si Si O O O Si Si Si O O Si O O O Si O O O Si O O O O Hf O O O O Hf O O O O Hf O O O O O O Hf O Hf O O Hf O O O O Hf Hf Hf Hf Hf O Hf Hf Hf Hf O Hf Hf Hf O Hf O O O O Hf O Hf O O O O O O O O O O Hf O O Hf O Hf O O O In O Th O O Th O O In O Th O O O In O Th O In O O", "tags": "0010011010001101100100001001101110110010011110000110110111001001011101011112112111121122221212222122122211212111212211221112211122121222112221121111111111111111111111", "positions_angstrom": [[9.808, 4.388, 5.856], [6.827, 3.411, 7.65], [10.02, 6.96, 11.885], [0.954, 9.727, 6.304], [6.502, 7.398, 5.308], [4.959, 6.882, 9.685], [2.957, 4.465, 9.007], [2.878, 5.903, 8.212], [8.568, 7.47, 9.658], [0.759, 0.532, 5.318], [5.803, 4.938, 5.86], [9.678, 7.114, 7.312], [8.764, 10.427, 14.766], [4.392, 0.418, 11.585], [9.866, 4.404, 7.471], [3.072, 8.391, 9.005], [1.026, 4.757, 12.616], [4.779, 7.23, 7.145], [6.358, 0.833, 6.292], [8.379, 1.976, 10.274], [8.28, 4.0, 5.462], [10.03, 7.358, 5.748], [0.396, 3.266, 5.363], [7.738, 0.859, 7.19], [6.046, 4.64, 10.101], [0.888, 8.255, 5.622], [6.811, 3.658, 6.054], [10.02, 7.03, 10.273], [2.029, 10.104, 10.785], [4.859, 0.7, 7.008], [10.388, 4.159, 8.975], [2.422, 7.774, 11.637], [6.274, 9.018, 16.151], [3.263, 0.778, 7.442], [5.947, 3.435, 9.012], [3.469, 4.87, 10.594], [3.914, 7.117, 8.488], [10.159, 9.804, 7.326], [4.886, 10.258, 12.995], [6.037, 6.415, 6.503], [4.265, 3.652, 8.469], [4.894, 7.131, 14.618], [6.779, 2.263, 9.853], [1.506, 3.76, 8.986], [4.964, 5.663, 10.713], [0.844, 1.93, 6.168], [7.196, 6.24, 7.662], [6.655, 10.052, 5.31], [10.175, 5.834, 5.182], [2.497, 2.192, 11.263], [10.394, 5.573, 9.74], [2.39, 1.992, 6.731], [0.582, 8.143, 9.79], [3.092, 0.849, 10.664], [7.415, 8.677, 5.705], [0.584, 6.957, 14.152], [9.375, 3.196, 9.785], [3.359, 0.948, 9.059], [9.21, 0.554, 7.837], [8.287, 7.394, 8.08], [0.003, 5.897, 13.059], [6.299, 2.237, 5.447], [8.869, 8.301, 5.06], [2.076, 8.544, 10.272], [10.222, 1.77, 7.368], [7.233, 6.885, 13.357], [8.572, 1.724, 11.861], [5.668, 7.336, 13.223], [7.6, 8.695, 7.347], [8.939, 0.664, 9.432], [2.43, 9.941, 6.972], [7.559, 5.304, 13.654], [4.46, 4.254, 18.083], [5.229, 7.823, 19.808], [6.269, 5.33, 20.254], [6.156, 9.003, 23.928], [7.909, 4.06, 19.615], [2.566, 0.131, 20.249], [2.658, 9.006, 23.93], [5.96, 2.253, 16.159], [8.323, 0.501, 17.517], [10.106, 10.334, 16.426], [3.624, 9.858, 13.977], [4.402, 6.6, 21.926], [0.984, 6.389, 18.063], [5.009, 6.687, 17.415], [4.401, 2.602, 23.502], [9.654, 6.564, 23.887], [0.904, 9.325, 22.117], [2.654, 3.751, 23.94], [6.618, 2.44, 19.268], [6.152, 1.309, 23.873], [10.368, 3.833, 17.576], [2.655, 10.44, 22.397], [0.897, 1.354, 21.917], [6.156, 10.44, 22.4], [4.4, 1.35, 21.916], [8.203, 2.61, 14.794], [9.656, 10.444, 22.403], [9.656, 9.008, 23.935], [7.99, 7.655, 18.824], [4.405, 9.323, 22.111], [7.905, 1.353, 21.921], [4.406, 7.856, 23.507], [0.833, 1.211, 19.793], [7.99, 0.899, 19.465], [0.902, 2.602, 23.507], [4.507, 5.884, 19.327], [6.149, 3.751, 23.93], [0.543, 7.152, 16.302], [7.092, 7.958, 20.405], [1.372, 2.612, 16.862], [7.907, 7.856, 23.507], [3.252, 8.69, 18.31], [6.153, 5.191, 22.406], [2.653, 5.192, 22.412], [4.945, 2.276, 17.833], [7.666, 4.812, 17.852], [0.905, 7.858, 23.512], [9.652, 1.312, 23.878], [3.228, 1.924, 16.974], [1.606, 2.926, 19.112], [2.709, 5.37, 20.119], [9.654, 5.194, 22.413], [7.908, 6.602, 21.925], [9.472, 1.409, 13.656], [9.236, 2.456, 19.674], [6.47, 10.01, 20.28], [7.905, 4.076, 22.12], [7.909, 9.325, 22.114], [2.032, 4.242, 15.925], [2.655, 6.563, 23.883], [5.022, 0.266, 18.158], [2.65, 1.309, 23.868], [0.904, 4.078, 22.125], [6.158, 6.561, 23.878], [4.276, 9.691, 19.605], [9.387, 6.026, 16.066], [4.4, 4.074, 22.115], [7.903, 2.605, 23.507], [9.652, 3.753, 23.939], [0.833, 4.87, 19.234], [9.6, 5.106, 20.256], [0.9, 6.605, 21.929], [5.024, 6.242, 12.186], [2.757, 3.796, 12.433], [1.218, 9.216, 15.686], [3.97, 8.772, 16.291], [2.641, 6.997, 15.891], [4.15, 3.761, 13.909], [1.548, 9.003, 13.353], [9.661, 10.481, 20.266], [9.174, 5.112, 13.571], [8.784, 4.017, 16.218], [5.646, 8.855, 12.674], [3.962, 5.167, 15.829], [5.893, 0.768, 13.802], [6.986, 5.09, 15.202], [0.216, 1.697, 15.42], [6.094, 2.864, 14.056], [0.447, 0.262, 13.033], [7.483, 7.076, 16.731], [0.683, 0.714, 17.867], [6.983, 0.423, 15.814], [6.834, 4.222, 12.732], [9.495, 8.453, 16.742]]}, "structure_after_r2SCAN": {"cell_angstrom": [10.5, 10.5, 29.0], "elements": "Si O O Si O O Si O O O O O O O O O O O Si Si O Si O O O O Si Si O O Si O O Si Si O Si O Si Si O O O O Si Si O O O O O O O Si Si O O O Si Si Si O O Si O O O Si O O O Si O O O O Hf O O O O Hf O O O O Hf O O O O O O Hf O Hf O O Hf O O O O Hf Hf Hf Hf Hf O Hf Hf Hf Hf O Hf Hf Hf O Hf O O O O Hf O Hf O O O O O O O O O O Hf O O Hf O Hf O O O In O Th O O Th O O In O Th O O O In O Th O In O O", "tags": "0010011010001101100100001001101110110010011110000110110111001001011101011112112111121122221212222122122211212111212211221112211122121222112221121111111111111111111111", "positions_angstrom": [[9.808, 4.388, 5.856], [6.827, 3.411, 7.65], [9.96, 6.961, 11.864], [0.954, 9.727, 6.304], [6.502, 7.398, 5.308], [4.93, 6.865, 9.7], [2.936, 4.452, 8.976], [2.878, 5.903, 8.212], [8.54, 7.457, 9.657], [0.759, 0.532, 5.318], [5.803, 4.938, 5.86], [9.678, 7.114, 7.312], [8.503, 10.246, 14.671], [4.259, 0.294, 11.533], [9.866, 4.404, 7.471], [3.061, 8.388, 8.982], [0.885, 4.709, 12.5], [4.779, 7.23, 7.145], [6.358, 0.833, 6.292], [8.308, 1.946, 10.235], [8.28, 4.0, 5.462], [10.03, 7.358, 5.748], [0.396, 3.266, 5.363], [7.738, 0.859, 7.19], [6.022, 4.64, 10.073], [0.888, 8.255, 5.622], [6.811, 3.658, 6.054], [9.987, 6.993, 10.249], [1.893, 10.077, 10.683], [4.859, 0.7, 7.008], [10.36, 4.12, 8.973], [2.379, 7.748, 11.592], [6.004, 8.957, 16.121], [3.263, 0.778, 7.442], [5.923, 3.43, 8.995], [3.422, 4.824, 10.563], [3.914, 7.117, 8.488], [10.159, 9.804, 7.326], [4.687, 10.148, 12.963], [6.037, 6.415, 6.503], [4.265, 3.652, 8.469], [4.735, 7.03, 14.619], [6.714, 2.229, 9.809], [1.486, 3.745, 8.957], [4.912, 5.62, 10.7], [0.844, 1.93, 6.168], [7.196, 6.24, 7.662], [6.655, 10.052, 5.31], [10.175, 5.834, 5.182], [2.393, 2.124, 11.246], [10.344, 5.522, 9.759], [2.39, 1.992, 6.731], [0.558, 8.072, 9.733], [2.984, 0.791, 10.629], [7.415, 8.677, 5.705], [0.367, 6.799, 14.127], [9.33, 3.153, 9.755], [3.336, 0.951, 9.048], [9.21, 0.554, 7.837], [8.287, 7.394, 8.08], [-0.175, 5.788, 12.986], [6.299, 2.237, 5.447], [8.869, 8.301, 5.06], [2.034, 8.514, 10.227], [10.222, 1.77, 7.368], [7.078, 6.788, 13.359], [8.427, 1.693, 11.814], [5.51, 7.254, 13.232], [7.6, 8.695, 7.347], [8.904, 0.634, 9.421], [2.43, 9.941, 6.972], [7.372, 5.175, 13.546], [4.048, 4.15, 17.989], [4.847, 7.703, 19.736], [5.828, 5.179, 20.135], [5.707, 8.884, 23.808], [7.493, 3.946, 19.51], [2.114, -0.004, 20.147], [2.209, 8.886, 23.81], [5.627, 2.164, 16.115], [8.015, 0.387, 17.426], [9.813, 10.175, 16.336], [3.406, 9.734, 13.904], [3.954, 6.481, 21.805], [0.687, 6.197, 17.968], [4.712, 6.582, 17.321], [3.952, 2.483, 23.382], [9.206, 6.445, 23.767], [0.456, 9.205, 21.996], [2.206, 3.632, 23.819], [6.228, 2.313, 19.129], [5.703, 1.19, 23.752], [10.011, 3.687, 17.506], [2.206, 10.32, 22.276], [0.448, 1.235, 21.797], [5.708, 10.321, 22.28], [3.952, 1.23, 21.796], [7.918, 2.408, 14.769], [9.207, 10.325, 22.282], [9.207, 8.888, 23.814], [7.594, 7.554, 18.721], [3.957, 9.203, 21.991], [7.456, 1.234, 21.8], [3.958, 7.737, 23.386], [0.399, 1.106, 19.678], [7.591, 0.777, 19.352], [0.453, 2.483, 23.387], [4.099, 5.794, 19.231], [5.701, 3.632, 23.809], [0.25, 7.004, 16.237], [6.704, 7.874, 20.289], [1.029, 2.519, 16.744], [7.459, 7.737, 23.387], [2.862, 8.49, 18.274], [5.704, 5.072, 22.286], [2.204, 5.072, 22.292], [4.553, 2.157, 17.735], [7.311, 4.72, 17.758], [0.456, 7.739, 23.392], [9.204, 1.192, 23.757], [2.892, 1.874, 16.748], [1.246, 2.797, 19.026], [2.308, 5.235, 20.043], [9.206, 5.075, 22.293], [7.459, 6.483, 21.804], [9.244, 1.243, 13.599], [8.84, 2.33, 19.574], [6.038, 9.918, 20.152], [7.457, 3.957, 21.999], [7.46, 9.206, 21.994], [1.633, 4.175, 15.78], [2.206, 6.444, 23.763], [4.508, 0.136, 18.065], [2.202, 1.19, 23.747], [0.455, 3.958, 22.004], [5.709, 6.441, 23.757], [3.828, 9.552, 19.546], [9.091, 5.897, 15.955], [3.951, 3.954, 21.994], [7.454, 2.486, 23.386], [9.203, 3.634, 23.819], [0.446, 4.723, 19.175], [9.174, 4.98, 20.145], [0.452, 6.486, 21.809], [4.887, 6.173, 12.182], [2.619, 3.761, 12.356], [0.918, 9.094, 15.583], [3.703, 8.67, 16.275], [2.376, 6.929, 15.8], [3.956, 3.7, 13.871], [1.299, 8.86, 13.291], [9.23, 10.348, 20.158], [8.982, 4.982, 13.404], [8.449, 3.889, 16.161], [5.502, 8.766, 12.68], [3.606, 5.056, 15.774], [5.66, 0.692, 13.76], [6.763, 4.898, 15.068], [-0.055, 1.55, 15.306], [5.879, 2.798, 14.004], [0.174, 0.097, 12.905], [7.182, 6.975, 16.602], [0.362, 0.605, 17.758], [6.728, 0.354, 15.709], [6.641, 4.107, 12.615], [9.217, 8.305, 16.705]]}, "run_times": ["melt and quench of 2 cells with the learned potential PET-MAD, 64 runs (166 atoms): 2,127 to 7,478 s each on 4 vCPUs (AMD EPYC, Intel Xeon).", "r²SCAN relaxation, 128 runs (166 atoms): 109 to 1,569 s each on 16 vCPUs (AMD EPYC, Intel Xeon).", "HSE06 single point, 4 runs (166 atoms): 486 to 1,029 s each on 16 vCPUs (AMD EPYC, Intel Xeon)."]}